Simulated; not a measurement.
{"formula": "GdFeON", "space_group": "Pca2_1", "property": "refractive index and optical absorption", "method": {"name": "r²SCAN by independent particles, moved to HSE06's gap, without excitons, local fields, phonons or spin–orbit coupling", "program": "dft", "known_error": "We have no test on magnets, and in our tests on 54 other crystals with direct gaps over 1.2 eV, it missed the refractive index measured below the gap by 3% on average."}, "notes": ["The onsets share the error of HSE06's gap. In our tests on 44 magnetic insulators of 3d metals, HSE06 missed the measured gap, mostly an edge of absorption, by 0.7 eV on average, and was usually too wide.", "Coordinates of k are in the reciprocal axes of the conventional cell.", "The remaining notes are on the crystal's structure and ground state.", "r²SCAN can choose the wrong magnetic order, or give one to a crystal that really has none."], "caution": "Some of these results are doubtful; see the notes after them.", "structure": {"cell": {"a": 5.567, "b": 7.725, "c": 5.453}, "sites": [["Gd", "4a", 0.0239, 0.1467, 0], ["Fe", "4a", 0.0993, 0.468, 0.3835], ["O", "4a", 0.2503, 0.9815, 0.7559], ["N", "4a", 0.1196, 0.3871, 0.718]], "relaxed_in": "r²SCAN", "starting_structure": "a calculated one from the Open Quantum Materials Database"}, "values": {"refractive_index_at_long_wavelengths": 2.56, "electronic_permittivity": 6.58, "refractive_index_at_589_nm": 2.82, "refractive_index_at_589_nm_by_polarisation": {"along a": 2.99, "along b": 2.49, "along c": 2.94}, "birefringence_at_long_wavelengths": 0.304, "birefringence_at_589_nm": 0.503, "abbe_number": 5.8, "onset_of_direct_absorption_at_1_per_μm_eV": 2.78, "onset_above_band_gap_eV": 0.04, "onset_of_direct_absorption_at_10_per_μm_eV": 2.93, "direct_absorption_at_589_nm_per_μm": 0, "efficiency_of_an_ideal_solar_cell_0.5_μm_thick_by_direct_absorption_percent": 7.4}, "ground_state": {"method": "r²SCAN", "program": "dft", "energy_above_hull_meV_per_atom": 93, "magnetic_order": "antiferromagnetic", "kind_of_order_is_decided_in_this_method": false}, "notes_on_the_results": {"notes": ["Every transition is moved up by 1.39 eV, which makes the least direct gap 2.75 eV, as in HSE06. That is also its band gap, to within 0.02 eV.", "The transition across r²SCAN's least direct gap, at the zone-boundary point k = (0.5, 0.5, 0), is weak: its Kane energy 2|p|²/m is 0.04 eV, as a mean over polarisations (0.13 along a, 0.00 along b and 0.00 along c). No transition at that point up to 3.0 eV higher has a mean Kane energy of 1 eV.", "Some polarisation reaches 1 per μm at 2.75 eV, and at 2.93 eV all of them do, a spread of 0.18 eV. By axis, it is first reached at 2.75 eV along a, 2.93 eV along b and 2.88 eV along c.", "Up to 10 eV, the mean ε₂, smoothed by 0.1 eV, has peaks of 7.4 at 3.1 eV, 7.0 at 4.2 eV, 6.1 at 5.2 eV and 4.8 at 8.7 eV.", "Sunlight (AM1.5G) offers 3.7 mA/cm² above the band gap of 2.74 eV, of which a film 500 nm thick on a mirror, with no reflection at its front, absorbs 3.3. With only the radiative loss of a perfect absorber with that gap, a film's efficiency would be 7.4%. That is as uncertain as the absorption near the edge.", "The shift exceeds the gap that it corrects, so the strength of the absorption near the edge is uncertain. Where that absorption is strong, the index is uncertain too, even at long wavelengths. In a magnet one shift for all transitions is crude, and those within an ion's own shell, which colour many such crystals, are missing. r²SCAN misplaces the f levels of Gd, so the transitions from or to them are unreliable.", "The remaining notes are on the crystal's structure and ground state.", "The magnetic order is undecided, since the lowest states are too close to rank with confidence.", "The gap depends on the order: in r²SCAN and on the same k-points, another state, with a net moment of 3.5 μB per formula unit, has a gap that is 0.17 eV narrower.", "A non-collinear magnetic order, of which none was calculated, is likely to be lower.", "Without a U, the gap in r²SCAN of a compound with moments on an open d shell can be several times too narrow."]}, "run_times": {"this_property": ["HSE06 single point with band energies (16 atoms, 32 k-points, bands at 4 k-points, spin-polarised): 93 s on 16 vCPUs (Intel Xeon).", "r²SCAN single point with independent-particle optics (16 atoms, 192 k-points, 208 bands, k·p interpolation between the k-points, spin-polarised): 2.9 min on 16 vCPUs (Intel Xeon).", "r²SCAN single point with independent-particle optics (16 atoms, 192 k-points, 1 k-point for the optics, 90 empty bands, spin-polarised): 2.1 min on 16 vCPUs (Intel Xeon).", "Together these used 1.7 vCPU-hours."]}}